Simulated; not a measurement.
{"formula": "Ni4Cu3Ga2", "space_group": "P-3m1", "property": "relaxed structure and formation energy", "method": {"name": "r²SCAN", "program": "dft", "known_error": "On alloys and other crystals with few anions or none in our tests, it missed measured formation enthalpies by 0.05 eV per atom and volumes by 1.5% on average. Its competing phases and elements may have used any of our builds. Put on one zero, their energies agreed within 0.13 meV per atom in nine of ten, but about one magnetic run in fifty ended in another state."}, "notes": ["A learned potential took the relaxation's first steps, and DFT finished it. No distortion of lower symmetry was looked for, except any that an order of spins or orbitals brings, so the crystal may be unstable against one.", "The hull is built from a list of measured and predicted phases of these elements, in the same method. Most of those were relaxed by a learned potential and then loosely by DFT, which in a few left the potential's cell as it was.", "In our tests the cohesive energies of 22 transition metals missed by 0.4 eV per atom on average, and a compound carries its elements' errors in proportion.", "The states at the Fermi level are averaged over about 0.1 eV.", "A label such as Ni1 counts that element's sites, in the structure's order.", "The formation energy is relative to ferromagnetic fcc Ni, fcc Cu and α-Ga."], "structure": {"cell": {"a": 3.986, "c": 7.43}, "sites": [["Ni", "2c", 0, 0, 0.3277], ["Ni", "2d", "1/3", "2/3", 0.1105], ["Cu", "1a", 0, 0, 0], ["Cu", "2d", "1/3", "2/3", 0.4487], ["Ga", "2d", "1/3", "2/3", 0.7804]], "relaxed_in": "r²SCAN", "before_relaxation": {"source": "a calculated one from the Alexandria database", "space_group": "C2/m", "cell": {"a": 6.963, "b": 4.06, "c": 7.526, "beta": 90.79}, "sites": [["Ni", "4i", 0.0002, 0, 0.6723], ["Ni", "4i", 0.3334, 0, 0.888], ["Cu", "2a", 0, 0, 0], ["Cu", "4i", 0.333, 0, 0.5506], ["Ga", "4i", 0.3334, 0, 0.2185]]}}, "values": {"formation_energy_eV_per_atom": -0.192, "energy_above_hull_meV_per_atom": 40, "cohesive_energy_eV_per_atom": 4.19, "band_gap_eV": 0.0, "states_at_fermi_level_per_eV_per_atom": 0.29, "unenhanced_sommerfeld_coefficient_mJ_per_K2_per_mol_of_atoms": 0.68, "density_g_per_cm3": 9.17, "volume_Å3_per_atom": 11.36, "magnetic_order": "none", "dimensions_of_bonding": 3, "is_polar": false, "nearest_neighbours_Å": {"Cu–Cu": 2.42, "Ni–Cu": 2.43, "Ni–Ga": 2.44}, "neighbours": {"Ni1": "7 Cu (1 at 2.43, 3 at 2.47 and 3 at 2.84 Å), 3 Ga at 2.44 Å and 4 Ni (1 at 2.56 and 3 at 2.81 Å)", "Ni2": "4 Ga (3 at 2.44 and 1 at 2.45 Å), 4 Cu (3 at 2.44 and 1 at 2.51 Å) and 6 Ni (3 at 2.81 and 3 at 2.83 Å)", "Cu1": "8 Ni (2 at 2.43 and 6 at 2.44 Å) and 6 Ga at 2.82 Å", "Cu2": "3 Cu at 2.42 Å, 4 Ga (1 at 2.46 and 3 at 2.86 Å) and 7 Ni (3 at 2.47, 1 at 2.51 and 3 at 2.84 Å)", "Ga": "7 Ni (6 at 2.44 and 1 at 2.45 Å) and 7 Cu (1 at 2.46, 3 at 2.82 and 3 at 2.86 Å)"}, "shortest_distances_of_other_pairs_Å": {"Ga–Ga": 3.99}, "lowest_mixture_of_other_formulas": [{"formula": "Ni2CuGa", "space_group": "I4/mmm", "share_of_atoms": 0.889, "formation_energy_eV_per_atom": -0.26, "structure_is_from": "our own calculations"}, {"formula": "Cu", "share_of_atoms": 0.111}], "energy_above_that_mixture_meV_per_atom": 40}, "notes_on_the_results": {"notes": ["The crystal's relaxation began in space group C2/m with 9 atoms in the primitive cell, and ended within 0.03 Å of the higher symmetry of space group P-3m1.", "No other structure of this formula was found to lie lower.", "No lower state came from starting with parallel spins."]}, "run_times": {"relaxation_and_ground_state": ["The learned potential PET-OMat, first guess at the structure, which DFT may not use (9 atoms): 13 s on 4 vCPUs (Intel Xeon).", "r²SCAN single point, 4 runs (9 atoms): from 15 s (96 k-points, spin-polarised) to 28 s (324 k-points, spin-polarised, light settings) on 4 vCPUs (AMD EPYC), summing to 85 s.", "r²SCAN relaxation, 2 runs (9 atoms): 14 s (360 k-points, 7 steps) and 22 s (980 k-points, 5 steps) on 16 vCPUs (AMD EPYC).", "r²SCAN single point with band energies (9 atoms, 432 k-points, bands at 556 k-points): 14 s on 16 vCPUs (AMD EPYC).", "Together these used 20 vCPU-minutes."]}}